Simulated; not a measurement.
{"material": "amorphous Ta₀.₉Y₀.₁O₂.₄ on monolayer WS₂", "family": "amorphous insulators on monolayer channels", "design": {"channel": "WS2", "host": "Ta", "guest": "Y", "share": 0.1, "nitrogen": 0}, "what": "one cell of amorphous Ta₀.₉Y₀.₁O₂.₄", "formula": "Ta27Y3O72", "method": "Quenched from the melt with the learned potential PET-MAD, which also gave the vibrations, and relaxed with its cell in r²SCAN (our DFT code). The gap with vibrations is from one snapshot, so its difference from the gap at rest is noisy. A gap is at Γ. It passes over one filled level for every 20 anions, and up to as many empty ones that are spread over fewer than ten atoms. The optical permittivity is from r²SCAN in VASP.", "check_against_measurements": {"summary": "This method failed its check, against 20 barriers for holes by photoemission on MoS₂ and WS₂ of one or more layers. A change of insulator was 1.31 eV off (root mean square), where 0.5 was allowed and predicting no change gives 1.28. The values were 1.0 eV off, and the worst, one each of TiO₂ and ZnO, 2.5 eV. Three changes of channel on silica were 0.95 eV off, against 0.57. Six conduction edges by internal photoemission were from 0.4 eV too low to 1.4 eV too high. These figures are from before hydrogen was tethered to the anions in the melt. The channel's gap, which the barrier for electrons subtracts, is unchecked, as are the density, the permittivity and the bonds.", "properties": {}}, "caveats": ["By our own rule, a cell is partly crystallised if its cations' strongest Bragg peak is over half a perfect crystal's. Glassy ones have 0.15 to 0.4 of it, and some lie between.", "The hybrid's gaps of these glasses can miss those of real films by about 2 eV either way. Silica's is 9.9 eV against a measured 8.9 (Afanas'ev and Stesmans, 2000)."], "quench_ps": 14.1, "partly_crystallised": false, "density_g_cm3": 6.74, "optical_permittivity_zz": 3.927, "gap_ev": {"r2scan": 4.0, "hse06": 5.075, "dielectric_dependent_pbe0": 5.886, "dielectric_dependent_pbe0_with_vibrations": 5.661}, "cations": {"Ta": {"anions_around": 5.593, "median_bond_angstrom": 1.952}, "Y": {"anions_around": 6.0, "median_bond_angstrom": 2.248}}, "largest_force_left_ev_angstrom": 0.116, "structure_from_learned_potential": {"lattice_angstrom": [[11.665, 0.0, 0.0], [0.0, 11.665, 0.0], [0.0, 0.0, 11.665]], "sites_fractional": [["O", 0.355, 0.9123, 0.4653], ["Ta", 0.0813, 0.4558, 0.1868], ["Ta", 0.4967, 0.8264, 0.8319], ["O", 0.9002, 0.2364, 0.467], ["Ta", 0.5484, 0.9807, 0.1036], ["O", 0.0966, 0.2461, 0.8895], ["O", 0.2558, 0.4528, 0.2282], ["Ta", 0.7603, 0.253, 0.0294], ["O", 0.7371, 0.121, 0.6706], ["O", 0.2377, 0.7133, 0.5191], ["Ta", 0.9991, 0.1151, 0.5007], ["O", 0.6132, 0.8879, 0.5054], ["O", 0.9749, 0.5501, 0.1073], ["O", 0.4825, 0.8349, 0.3066], ["O", 0.3888, 0.0152, 0.1254], ["Ta", 0.2361, 0.0415, 0.1684], ["O", 0.334, 0.2368, 0.9851], ["O", 0.0599, 0.5322, 0.3334], ["Ta", 0.224, 0.7777, 0.9746], ["O", 0.4018, 0.7827, 0.7], ["O", 0.0741, 0.8069, 0.3757], ["Ta", 0.0332, 0.2443, 0.0346], ["O", 0.1075, 0.1075, 0.0859], ["O", 0.9274, 0.9478, 0.1599], ["O", 0.8522, 0.7959, 0.015], ["O", 0.9246, 0.2574, 0.708], ["O", 0.1457, 0.1672, 0.5223], ["O", 0.4137, 0.4595, 0.0845], ["O", 0.7861, 0.8705, 0.6478], ["O", 0.2161, 0.963, 0.3022], ["Ta", 0.2361, 0.8131, 0.3886], ["O", 0.2617, 0.1956, 0.2191], ["Y", 0.3067, 0.0753, 0.583], ["O", 0.6323, 0.8535, 0.1492], ["O", 0.6891, 0.3234, 0.584], ["O", 0.0698, 0.7196, 0.9426], ["O", 0.8858, 0.6836, 0.4981], ["Y", 0.0733, 0.368, 0.7237], ["O", 0.0061, 0.322, 0.2047], ["Ta", 0.939, 0.8708, 0.3053], ["O", 0.5599, 0.95, 0.7343], ["O", 0.8197, 0.8776, 0.4057], ["O", 0.8982, 0.7311, 0.2312], ["O", 0.7684, 0.975, 0.8893], ["O", 0.5557, 0.0458, 0.2745], ["Y", 0.5873, 0.5305, 0.0192], ["Ta", 0.6225, 0.2049, 0.25], ["O", 0.2036, 0.8986, 0.0716], ["O", 0.1636, 0.089, 0.7628], ["Ta", 0.7187, 0.5939, 0.7842], ["Ta", 0.8939, 0.9573, 0.9973], ["O", 0.6271, 0.7435, 0.8404], ["Ta", 0.7486, 0.3063, 0.4393], ["O", 0.0279, 0.4971, 0.837], ["O", 0.2552, 0.3229, 0.7401], ["Ta", 0.0818, 0.9511, 0.7373], ["O", 0.9746, 0.0203, 0.6331], ["O", 0.6938, 0.1589, 0.3942], ["Ta", 0.9557, 0.5464, 0.457], ["O", 0.9971, 0.0247, 0.374], ["O", 0.5852, 0.5247, 0.8365], ["O", 0.8937, 0.1242, 0.014], ["O", 0.2144, 0.862, 0.8243], ["O", 0.4817, 0.6712, 0.1071], ["Ta", 0.8437, 0.6538, 0.0898], ["Ta", 0.3559, 0.5884, 0.1828], ["O", 0.1591, 0.3613, 0.0653], ["O", 0.6552, 0.3641, 0.061], ["Ta", 0.244, 0.7623, 0.6737], ["O", 0.0081, 0.9467, 0.8883], ["Ta", 0.5068, 0.9651, 0.4175], ["Ta", 0.7151, 0.9801, 0.7354], ["O", 0.8372, 0.4508, 0.417], ["Ta", 0.2699, 0.2006, 0.834], ["Ta", 0.0276, 0.6508, 0.8048], ["Ta", 0.3355, 0.3155, 0.129], ["O", 0.6391, 0.3523, 0.3277], ["O", 0.057, 0.7862, 0.6961], ["O", 0.379, 0.1235, 0.7527], ["O", 0.3794, 0.7595, 0.9263], ["Ta", 0.7385, 0.7669, 0.5179], ["O", 0.4648, 0.0994, 0.4903], ["O", 0.7739, 0.2227, 0.1943], ["Ta", 0.5753, 0.7147, 0.2515], ["O", 0.784, 0.4468, 0.7467], ["O", 0.872, 0.673, 0.7822], ["O", 0.2778, 0.7102, 0.2805], ["O", 0.7168, 0.236, 0.8685], ["Ta", 0.7725, 0.2842, 0.7254], ["O", 0.4724, 0.2627, 0.1934], ["O", 0.7689, 0.5842, 0.9571], ["O", 0.1973, 0.6318, 0.752], ["O", 0.4712, 0.5956, 0.3019], ["O", 0.1979, 0.9223, 0.6146], ["O", 0.6684, 0.7008, 0.3854], ["O", 0.8966, 0.3368, 0.0049], ["O", 0.6334, 0.1169, 0.08], ["O", 0.2448, 0.6458, 0.0727], ["O", 0.6902, 0.6573, 0.6297], ["O", 0.7006, 0.6249, 0.1631], ["O", 0.5173, 0.9387, 0.9522], ["O", 0.0268, 0.4894, 0.5831]]}, "structure_after_r2scan": {"lattice_angstrom": [[11.877, 0.142, -0.15], [0.142, 11.379, 0.793], [-0.15, 0.793, 11.551]], "sites_fractional": [["O", 0.3615, 0.841, 0.4592], ["Ta", 0.1105, 0.4767, 0.176], ["Ta", 0.5007, 0.824, 0.8628], ["O", 0.8883, 0.2288, 0.4304], ["Ta", 0.5405, 0.9693, 0.1281], ["O", 0.1233, 0.2582, 0.8995], ["O", 0.2772, 0.4264, 0.2385], ["Ta", 0.7678, 0.2171, 0.0342], ["O", 0.7334, 0.1303, 0.67], ["O", 0.2155, 0.7114, 0.5695], ["Ta", 0.0001, 0.1111, 0.4612], ["O", 0.6003, 0.8795, 0.5109], ["O", 0.9828, 0.5592, 0.098], ["O", 0.4827, 0.8421, 0.2753], ["O", 0.3778, 0.016, 0.1326], ["Ta", 0.2228, 0.0134, 0.1584], ["O", 0.3569, 0.2839, 0.9527], ["O", 0.0805, 0.5262, 0.3211], ["Ta", 0.216, 0.7628, 0.9774], ["O", 0.3988, 0.7999, 0.7287], ["O", 0.062, 0.7498, 0.3908], ["Ta", 0.0749, 0.2522, 0.0568], ["O", 0.0751, 0.0852, 0.0944], ["O", 0.9599, 0.897, 0.158], ["O", 0.8317, 0.7853, 0.0298], ["O", 0.9234, 0.2521, 0.7151], ["O", 0.1393, 0.1742, 0.4554], ["O", 0.415, 0.4754, 0.082], ["O", 0.7996, 0.8846, 0.6029], ["O", 0.2063, 0.9294, 0.3058], ["Ta", 0.2272, 0.774, 0.4065], ["O", 0.2328, 0.1928, 0.152], ["Y", 0.2947, 0.1338, 0.5659], ["O", 0.6494, 0.8413, 0.159], ["O", 0.708, 0.3542, 0.566], ["O", 0.0388, 0.7761, 0.9539], ["O", 0.8731, 0.6781, 0.4963], ["Y", 0.0385, 0.3989, 0.7343], ["O", 0.0427, 0.329, 0.1988], ["Ta", 0.9328, 0.843, 0.3139], ["O", 0.5904, 0.924, 0.752], ["O", 0.7926, 0.8694, 0.3687], ["O", 0.8936, 0.6849, 0.2602], ["O", 0.8241, 0.9346, 0.8438], ["O", 0.5596, 0.0418, 0.2835], ["Y", 0.5932, 0.5179, 0.0301], ["Ta", 0.6238, 0.208, 0.24], ["O", 0.201, 0.8908, 0.0681], ["O", 0.1696, 0.1512, 0.7267], ["Ta", 0.7349, 0.5742, 0.8017], ["Ta", 0.9159, 0.9326, 0.9929], ["O", 0.5996, 0.702, 0.9006], ["Ta", 0.7484, 0.3219, 0.4181], ["O", 0.0305, 0.5476, 0.822], ["O", 0.227, 0.3954, 0.724], ["Ta", 0.0968, 0.0054, 0.7459], ["O", 0.9869, 0.0476, 0.6168], ["O", 0.6693, 0.1781, 0.4046], ["Ta", 0.9584, 0.5624, 0.4201], ["O", 0.9906, 0.9875, 0.372], ["O", 0.6109, 0.4911, 0.8473], ["O", 0.826, 0.0551, 0.0216], ["O", 0.2136, 0.9063, 0.8327], ["O", 0.474, 0.6742, 0.1264], ["Ta", 0.8384, 0.6363, 0.1072], ["Ta", 0.3678, 0.5715, 0.2125], ["O", 0.1787, 0.3976, 0.0462], ["O", 0.6575, 0.3294, 0.0731], ["Ta", 0.2449, 0.8001, 0.6946], ["O", 0.0189, 0.0125, 0.8825], ["Ta", 0.4858, 0.9404, 0.412], ["Ta", 0.7357, 0.968, 0.7122], ["O", 0.8477, 0.4618, 0.3806], ["Ta", 0.2741, 0.2604, 0.8098], ["Ta", 0.0053, 0.7063, 0.8161], ["Ta", 0.3401, 0.3239, 0.1055], ["O", 0.6544, 0.3698, 0.2855], ["O", 0.0579, 0.8299, 0.7029], ["O", 0.3769, 0.2003, 0.7148], ["O", 0.368, 0.7675, 0.9513], ["Ta", 0.735, 0.7631, 0.5148], ["O", 0.4221, 0.0713, 0.4642], ["O", 0.7781, 0.1777, 0.2042], ["Ta", 0.5832, 0.704, 0.2517], ["O", 0.8182, 0.4497, 0.7493], ["O", 0.8514, 0.7048, 0.803], ["O", 0.2812, 0.6707, 0.3127], ["O", 0.7228, 0.2416, 0.8689], ["Ta", 0.7753, 0.2844, 0.718], ["O", 0.4623, 0.254, 0.1949], ["O", 0.7787, 0.558, 0.9789], ["O", 0.1984, 0.6897, 0.8297], ["O", 0.483, 0.5608, 0.3223], ["O", 0.2175, 0.9606, 0.6165], ["O", 0.6491, 0.6875, 0.4032], ["O", 0.9162, 0.2793, 0.0156], ["O", 0.6167, 0.1107, 0.0841], ["O", 0.2166, 0.6293, 0.0994], ["O", 0.69, 0.6649, 0.6538], ["O", 0.6917, 0.6058, 0.1752], ["O", 0.5148, 0.933, 0.9725], ["O", 0.0178, 0.4815, 0.5546]]}, "run_times": ["r²SCAN and HSE06 on the channel in our DFT code, 2 runs (3 to 12 atoms): 22 to 28 s each on 16 vCPUs (AMD EPYC, Intel Xeon).", "melt, quench and vibrations of the glass with PET-MAD, 6 runs (102 atoms): 2,096 to 2,597 s each on 4 vCPUs (AMD EPYC).", "r²SCAN relaxation of the glass in our DFT code, 6 runs (102 atoms): 348 to 755 s each on 16 vCPUs (AMD EPYC).", "levels of the glass in our DFT code, once with HSE06 and twice with dielectric-dependent PBE0, 6 runs (102 atoms): 241 to 563 s each on 16 vCPUs (AMD EPYC).", "melt and quench of the film with PET-MAD, 16 runs (121 atoms): 1,140 to 2,093 s each on 4 vCPUs (AMD EPYC, Intel Xeon).", "relaxation of the sheet on the film with PET-MAD and D3, 16 runs (157 atoms): 261 to 845 s each on 4 vCPUs (AMD EPYC, Intel Xeon).", "r²SCAN+rVV10 relaxation of the stack in our DFT code, 16 runs (157 atoms): 61 to 223 s each on 16 vCPUs (AMD EPYC, Intel Xeon)."]}